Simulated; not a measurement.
{"formula": "LaMg3Pt2", "space_group": "Immm", "property": "orbital make-up of the electronic states", "method": {"name": "r²SCAN, with Löwdin's projections of the states", "program": "our DFT code", "known_error": "In our tests on 61 crystals, our DFT code and VASP agreed within 0.05 eV on a centre and 1 point on a share nine times in ten, but another choice of orbitals often changes a share by 10 to 60% of itself, and typically moves a centre by 0.1 eV, or by 0.3 for an early metal's d and 0.7 for a metal's p."}, "notes": ["Our DFT code projects the states on free atoms' orbitals, made orthogonal by Löwdin's method, and our own script averages over energy, so counts and shares are approximate.", "A shell's centre is the mean energy of the middle 80% of its filled states, over all its element's atoms, and its marks are the means around their 10% and 90% points. Its count includes its share of the bonds, so a formally empty shell has one too.", "Energies are from the Fermi level, and states are counted down to −12 eV, or −17 for La 5d. A shell may have gaps between its marks, so its centre is a mean and needn't be a level. Weight in a distant band can pull a mark far out, and the centre too.", "Densities of states are of both spins, and are converged to about 5%, except beside narrow peaks and in dips. Those at the Fermi level are averaged over about 0.1 eV, so beside a steep edge they take in its tail.", "The d shell of La is wide enough to take in part of the neighbours' states, so its weight in the filled states and at the Fermi level can be too high.", "The f shell of La is empty in the free atom, so its count is mixed in from other states, and its weight in the filled states and at the Fermi level depends much on the projection.", "These states are calculated without spin–orbit coupling, which would split Pt 5d."], "caution": "Some of these results are doubtful; see the notes after them.", "structure": {"cell": {"a": 4.05, "b": 9.25, "c": 13.853}, "sites": [["La", "4i", 0, 0, 0.1339], ["Mg", "4g", 0, 0.345, 0], ["Mg", "8l", 0, 0.1859, 0.3383], ["Pt", "4h", 0, 0.3456, 0.5], ["Pt", "4j", 0.5, 0, 0.3127]], "relaxed_in": "r²SCAN", "starting_structure": "a calculated one from the Alexandria database"}, "values": {"filled_shells": {"La 5d": {"electrons_per_atom": 2.5, "centre_eV": -2.58, "lower_mark_eV": -4.9, "upper_mark_eV": -0.3}, "La 4f": {"electrons_per_atom": 0.2, "centre_eV": -2.26, "lower_mark_eV": -4.1, "upper_mark_eV": -0.3}, "Pt 5d": {"electrons_per_atom": 9.3, "centre_eV": -3.37, "lower_mark_eV": -4.3, "upper_mark_eV": -2.5}}, "states_at_the_fermi_level_per_eV_per_atom": 0.4, "mean_states_per_eV_per_atom_in_ranges_from_the_fermi_level": {"−1.5 to 0 eV": 0.37, "−0.3 to 0 eV": 0.38, "0 to 0.3 eV": 0.44, "0 to 1.5 eV": 0.52}, "shares_at_the_fermi_level_percent": {"La 5d": 36, "Pt 5d": 10, "La 4f": 3, "the rest": 51}, "states_at_the_fermi_level_per_eV_per_atom_of_its_element": {"La 5d": 0.87, "La 4f": 0.08, "Pt 5d": 0.12}}, "ground_state": {"method": "r²SCAN", "program": "our DFT code", "energy_above_hull_meV_per_atom": 88, "magnetic_order": "none"}, "notes_on_the_results": {"notes": ["Within 1.5 eV of the Fermi level the density of states, per eV and atom and averaged over about 0.1 eV, is highest (0.70) at +0.55 eV. Within 1.5 eV of the Fermi level it is lowest (0.30) at −1.40 eV.", "The rest of the states lies in shells that aren't named, such as most elements' outer s, or in no orbital, as between the atoms. At the Fermi level it is so large that the named shells are a poor description. Most metals' empty p shells aren't projected on, so their neighbours' counts and shares take in part of that weight."]}, "run_times": {"this_property": ["Our DFT code, r²SCAN single point with density of states (12 atoms, 10×10×10 k-mesh, 18×18×18 k-mesh for the density of states): 79 s on 16 vCPUs (AMD EPYC)."]}}